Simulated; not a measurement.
{"defect": "interstitial H", "place": "10.4 Å from the electrode's outer plane at interface 2, in the amorphous Ta₂O₅", "stack": "amorphous Ta₂O₅ between TiN(001) electrodes with 5.2 more O per nm²", "series": ["Interstitial H, in a stack of amorphous Ta₂O₅ between TiN(001) electrodes with 5.2 more O per nm², by its depth", "Interstitials in the middle of the oxide, in a stack of amorphous Ta₂O₅ between TiN(001) electrodes with 5.2 more O per nm², by the element", "Interstitial H in the middle of the oxide, for amorphous Ta₂O₅ between electrodes, by the electrode"], "model": "The clean cell has 282 atoms and an area of 116 Å², with sides of 10.8 and 10.8 Å. It repeats the electrode and the oxide with no vacuum, so it's a shorted capacitor with two interfaces, whose outer planes of metal are 21.3 Å apart. The electrode is 5 atomic planes of rock-salt TiN(001). It has r²SCAN's lattice. The oxide has 6 O atoms beyond its formula for each interface. So thin a glass lies partly in layers along the electrodes. The learned potential PET-MAD melted the oxide and cooled it over 19 ps to its bulk's density, with springs that kept the electrode whole and the layers from mixing. r²SCAN took the lowest of 3 such stacks, tried 28 local disturbances on it (none of the last round lowered it by over 0.06 eV), and relaxed its atoms and period. It is one model, and a real interface has many structures. A barrier comes from a straight line through the oxide's inner potentials, extended towards the metal, though in a glass they can bend. ", "method": "Plane-wave PAW DFT, with waves that fade out about a cutoff of 510 eV and end at 561, a shifted 2×2×1 k-mesh and 0.2 eV of Gaussian smearing, extrapolated to none. The meta-GGA r²SCAN and the screened hybrid HSE06 each relaxed all the atoms, and the meta-GGA LAK is a single point on r²SCAN's structures. Each functional's last run had a search for lower electronic states, and a free spin unless a note says otherwise. A hybrid gives the oxide the widest gap of these, and is the least suited to the metal. The learned potential PET-MAD relaxed 27 starts at this site. r²SCAN relaxed 3 of the resulting forms, and then the lowest with its ions moved as for a higher and a lower charge. HSE06 began from r²SCAN's lowest, from any near rival of another charge, and with those moves if a level lay near the Fermi level. Before r²SCAN's lowest form was chosen, another learned potential relaxed 64 distortions of the best so far, and r²SCAN relaxed 3 of the new forms that it gave. The lattice is the clean stack's. Every formation energy includes r²SCAN's step to a 4×4×1 mesh, which is +0.06 eV. The oxide's band edges are its bulk's in the same functional, lined up by the potential at its inner atoms. A glass's lie in the tails of its bands. The cell is neutral, so any charge on the defect comes from the electrodes, whose Fermi level sets it. Every value is for this cell's 8.6 × 10¹³ defects per cm², with no correction to a lone defect. Inside the oxide that density favours smaller charges, lowers a positive defect's levels and raises a negative one's. No value has vibrations or temperature.", "known_errors": "Against 10 measured barriers for electrons, in stacks with stoichiometric interfaces, HSE06 was 1.34 eV off on average (42% of their size), mostly too low. That failed our check, as it did no better between like cases than predicting no change. Against 8 measured barriers for electrons, in stacks with oxidised interfaces, HSE06 was 0.80 eV off on average (25% of their size), mostly too low. That failed our check, as it did no better between like cases than predicting no change. A defect's shift of the barrier had the measured sign in 9 of 9 cases in HSE06, as a median over sites, though 7 of those medians were under 0.1 eV. No formation energy or size of a shift was checked. Where this model's barriers differ from a real gate's, a defect inside the oxide can take another charge there, and its energy differs by about its charge times that. In r²SCAN, doubling the cell's area (at one k-point) lowered the formation energies of charged defects inside the oxide by 0.07 to 0.21 eV in HfO₂ (four cases, averaging 3.5% of their mean size) and by 0.4 to 0.5 eV in SiO₂ (three, 23%). It moved two in amorphous Al₂O₃ by −0.1 and +0.7 eV, the second of which had rebuilt the small cell's glass, and two at an interface by up to 0.06 eV. A harder search, from other random starts, agreed within 0.02 eV in 22 of 23 sampled cases, and lowered one O vacancy in a glass by 1.4 eV (23%). Both used only PET-MAD. Further starts from another learned potential lowered 5 of 50 cases by over 0.1 eV, by a median of 0.4 eV (19%) and up to 4.8, and the method says whether this case had those. No search annealed, so a lower form can still be missed, above all in a glass.", "notes": ["In HSE06 the bonding also changed over 5 Å from the defect (O200–Ta254), which is particular to this model, and the bands' shifts include that dipole.", "Only places within 3 to 4 Å of one void were tried, and in a glass a search from 1 Å away has ended half an eV apart."], "conventions": "A formation energy exchanges atoms with H₂ molecules. Edges and peaks count from the Fermi level, and the near atoms' places from the defect, with z rising through the oxide from interface 1 to 2. The barrier runs from the Fermi level to the oxide's conduction edge, and HSE06's is for its own relaxed stack. The bands' shift fades towards a far electrode because the two are shorted. A peak is one in the density of Kohn–Sham states on the oxide's atoms near the defect, between −5 and +2.8 eV, and isn't a charge transition level. An orbital of both spins that lay wholly on those atoms would count as two states. The defect's charge state counts from the clean site, and is inferred from the count of electrons, the spin and the electrode's gain of Bader electrons, where those agree. Other charge states are given if they were found within 0.7 eV in r²SCAN, or 0.35 in HSE06. The electrode's gain is a tenth to four fifths of the charge, since the oxide's polarisation offsets part of it, and its outer layer can take part.", "formation_energy_eV": {"HSE06": -0.12, "LAK": 0.01, "r²SCAN": -0.11}, "inferred_charge_state": {"HSE06": "+1", "LAK": "+1", "r²SCAN": "+1"}, "electron_barrier_of_the_clean_interface_eV": {"HSE06": 1.84, "LAK": 1.75, "r²SCAN": 1.66}, "agreement_of_the_functionals": {"formation_energy": "within 0.05 eV of zero in some, with a spread of 0.13 eV"}, "relaxed_structure": {"HSE06": {"bonds_angstrom": {"H283": {"O208": 0.98}}, "broken_bonds_angstrom": {"O200–Ta254": 2.89}, "largest_move_of_a_host_atom_angstrom": {"within 5 Å": 0.23, "beyond": 0.4}, "near_atoms_angstrom": {"H283": [0.0, 0.0, 0.0], "O208": [-0.67, 0.28, 0.66], "O132": [1.1, -0.51, -1.36], "O144": [-1.46, -1.63, -1.02], "Ta253": [0.18, -0.13, 2.52], "O143": [1.59, -1.15, 1.6], "Ta160": [-2.58, 0.06, -0.58], "O241": [-1.42, 0.37, -2.34], "O255": [2.5, 1.39, 0.52], "Ta230": [2.55, 0.67, -1.23], "Ta153": [-0.21, -1.36, -2.66], "O161": [-0.7, -2.37, 2.08], "O196": [1.26, 1.29, 2.81], "O152": [-3.0, -1.32, 0.97], "Ta151": [-1.83, -2.87, 0.74], "O244": [-1.49, 0.5, 3.21], "O191": [2.09, 2.34, -2.03]}}, "r²SCAN": {"bonds_angstrom": {"H283": {"O208": 0.98}}, "largest_move_of_a_host_atom_angstrom": {"within 5 Å": 0.22, "beyond": 0.13}}}, "other_minima_without_the_electronic_search": {"r²SCAN": [{"eV_higher": 0.1, "bonded_to": "one O"}, {"eV_higher": 0.17, "bonded_to": "one O"}, {"eV_higher": 0.69, "bonded_to": "one O"}, {"eV_higher": 1.01, "bonded_to": "two Ta"}]}, "electrons": {"HSE06": {"oxide_edges_nearest_the_defect_in_the_clean_stack_eV": {"valence": -3.2, "conduction": 1.59}, "those_edges_as_the_layer_of_defects_shifts_them_eV": {"valence": -3.45, "conduction": 1.33}, "peaks_that_it_adds_in_that_gap": "none found", "bader_electrons_gained_by_the_electrode": 0.3, "bader_charges": {"H283": 0.62, "O208": -1.31}, "their_changes_from_the_clean_stack": {"O208": -0.06}, "spin_on_the_near_atoms_muB": 0.0, "shift_of_the_oxide's_bands_eV_by_distance_from_that_interface": {"4 Å": -0.12, "8 Å": -0.27, "12 Å": -0.25, "15 Å": -0.18, "17 Å": -0.11}}, "LAK": {"oxide_edges_nearest_the_defect_in_the_clean_stack_eV": {"valence": -2.45, "conduction": 1.47}, "those_edges_as_the_layer_of_defects_shifts_them_eV": {"valence": -2.71, "conduction": 1.2}, "peaks_that_it_adds_in_that_gap": "none found", "bader_electrons_gained_by_the_electrode": 0.29, "bader_charges": {"H283": 0.61, "O208": -1.31}, "their_changes_from_the_clean_stack": {"O208": -0.06}, "spin_on_the_near_atoms_muB": 0.0, "shift_of_the_oxide's_bands_eV_by_distance_from_that_interface": {"4 Å": -0.14, "8 Å": -0.28, "12 Å": -0.27, "15 Å": -0.23, "17 Å": -0.12}}, "r²SCAN": {"oxide_edges_nearest_the_defect_in_the_clean_stack_eV": {"valence": -2.34, "conduction": 1.38}, "those_edges_as_the_layer_of_defects_shifts_them_eV": {"valence": -2.6, "conduction": 1.13}, "peaks_that_it_adds_in_that_gap": "none found", "bader_electrons_gained_by_the_electrode": 0.29, "bader_charges": {"H283": 0.61, "O208": -1.29}, "their_changes_from_the_clean_stack": {"O208": -0.08}, "spin_on_the_near_atoms_muB": 0.0, "shift_of_the_oxide's_bands_eV_by_distance_from_that_interface": {"4 Å": -0.13, "8 Å": -0.26, "12 Å": -0.25, "15 Å": -0.22, "17 Å": -0.12}}}, "run_times": ["search of the defect's forms with the learned potential PET-MAD (283 atoms): 468 s on 16 vCPUs (AMD EPYC).", "relaxation with r²SCAN (282 atoms): 140 s on 16 vCPUs (AMD EPYC).", "single point with r²SCAN, 4 runs (282 to 283 atoms): 389 to 792 s each on 32 vCPUs (AMD EPYC, Intel Xeon).", "relaxation with r²SCAN, 8 runs (283 atoms): 430 to 1,607 s each on 32 vCPUs (AMD EPYC, Intel Xeon).", "relaxations with a learned potential, and not DFT (283 atoms): 10 s on one shared H100.", "single point with HSE06, 3 runs (282 to 283 atoms): 228 to 238 s each on one H200.", "relaxation with HSE06, 3 runs (282 to 283 atoms): 35 to 86 s each on one H200.", "single point with LAK, 2 runs (282 to 283 atoms): 669 to 1,072 s each on 32 vCPUs (AMD EPYC, Intel Xeon)."]}